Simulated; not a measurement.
{"formula": "CeRu4P12", "space_group": "Im-3", "property": "band gap and magnetic moments under pressure", "method": {"name": "r²SCAN, from cells of slightly less and more volume with the shape and atoms relaxed, at 0 K", "program": "dft", "known_error": "In our tests of r²SCAN on nine mostly stiff crystals without moments, the gap's dE/d ln V was on average 1.0 eV from the measured one and its dE/dP 7 meV per GPa, though a soft crystal's error per GPa can be many times that, and those tests say nothing of a magnet's slopes."}, "notes": ["The remaining notes are on the crystal's structure and ground state.", "r²SCAN leaves the 4f electron of trivalent Ce at the Fermi level, which can make an insulator a metal. A partly filled 4f shell has several states in r²SCAN, and a calculation can end in one that is up to 0.1 eV per atom above the lowest.", "In our tests on intermetallic compounds and pnictides of trivalent Ce, HSE06 narrowed the gap in over a third, and widened it in most others. So the gap in r²SCAN can be too wide as well as too narrow.", "r²SCAN can choose the wrong magnetic order, or give one to a crystal that really has none."], "caution": "Some of these results are doubtful; see the notes after them.", "structure": {"cell": {"a": 8.065}, "sites": [["Ce", "2a", 0, 0, 0], ["Ru", "8c", 0.25, 0.25, 0.25], ["P", "24g", 0, 0.1436, 0.3567]], "relaxed_in": "r²SCAN", "starting_structure": "a calculated one from the Materials Project"}, "values": {"gap_slope_with_pressure_meV_per_GPa": 7.3, "gap_slope_with_log_volume_eV": -1.27, "least_direct_gap_slope_with_log_volume_eV": null, "log_moment_slope_with_log_volume": 1.87, "hydrostatic_bulk_modulus_GPa": 174}, "ground_state": {"method": "r²SCAN", "program": "dft", "energy_above_hull_meV_per_atom": 0, "band_gap_eV": 0.41, "magnetic_order": "antiferromagnetic", "kind_of_order_is_decided_in_this_method": false}, "notes_on_the_results": {"notes": ["With 2% less and more volume (steps of 0.02 in ln V), and the shape and atoms relaxed, in the same magnetic order, the pressure changes by +3.64 and −3.32 GPa, which is a bulk modulus of 174 GPa.", "The r²SCAN gap changes by +26 meV when squeezed and by −25 meV when stretched, so dE/d ln V is −1.27 eV and dE/dP is 7.3 meV per GPa.", "The least direct gap changes by +1 meV when squeezed and by −20 meV when stretched. Those make no single slope. The squeezed side alone gives a dE/d ln V of −0.03 eV and the stretched side −0.98, and neither counts as a result.", "The integral of the spin density's size, which is 0.06 μB per atom, changes by −3.86% when squeezed and by +3.63% when stretched, so d ln m/d ln V is 1.87.", "The remaining notes are on the crystal's structure and ground state.", "The magnetic order is undecided, since the states that were compared may fill their orbitals differently."]}, "run_times": {"this_property": ["r²SCAN relaxation in a fixed cell, 3 runs (34 atoms, 5×5×5 k-mesh, spin-polarised, 3 steps): 93 s to 1.9 min each on 16 vCPUs (AMD EPYC), summing to 5.2 min.", "r²SCAN single point with band energies, 3 runs (34 atoms, 5×5×5 k-mesh, spin-polarised): from 58 s (bands at 7 k-points) to 5.0 min (bands at 19 k-points) on 16 vCPUs (AMD EPYC), summing to 7.2 min.", "Together these used 3.3 vCPU-hours."]}}